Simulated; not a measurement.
{"formula": "Pd3Cu4Ag", "space_group": "I4/mmm", "property": "orbital make-up of the electronic states", "method": {"name": "r²SCAN, with Löwdin's projections of the states", "program": "our DFT code", "known_error": "In our tests on 61 crystals, our DFT code and VASP agreed within 0.05 eV on a centre and 1 point on a share nine times in ten, but another choice of orbitals often changes a share by 10 to 60% of itself, and typically moves a centre by 0.1 eV, or by 0.3 for an early metal's d and 0.7 for a metal's p."}, "notes": ["Our DFT code projects the states on free atoms' orbitals, made orthogonal by Löwdin's method, and our own script averages over energy, so counts and shares are approximate.", "A shell's centre is the mean energy of the middle 80% of its filled states, over all its element's atoms, and its marks are the means around their 10% and 90% points. Its count includes its share of the bonds, so a formally empty shell has one too.", "Energies are from the Fermi level, and states are counted down to −12 eV. A shell may have gaps between its marks, so its centre is a mean and needn't be a level. Weight in a distant band can pull a mark far out, and the centre too.", "Densities of states are of both spins, and are converged to about 5%, except beside narrow peaks and in dips. Those at the Fermi level are averaged over about 0.1 eV, so beside a steep edge they take in its tail."], "caution": "Some of these results are doubtful; see the notes after them.", "structure": {"cell": {"a": 4.235, "c": 12.01}, "sites": [["Pd", "2a", 0, 0, 0], ["Pd", "4e", 0, 0, 0.2491], ["Cu", "8g", 0, 0.5, 0.1277], ["Ag", "2b", 0, 0, 0.5]], "relaxed_in": "r²SCAN", "starting_structure": "a calculated one from the Alexandria database"}, "values": {"filled_shells": {"Pd 4d": {"electrons_per_atom": 9.5, "centre_eV": -2.63, "lower_mark_eV": -4.6, "upper_mark_eV": -0.8}, "Cu 3d": {"electrons_per_atom": 9.8, "centre_eV": -2.11, "lower_mark_eV": -3.8, "upper_mark_eV": -1.0}, "Ag 4d": {"electrons_per_atom": 9.8, "centre_eV": -4.92, "lower_mark_eV": -5.7, "upper_mark_eV": -2.4}}, "states_at_the_fermi_level_per_eV_per_atom": 0.23, "mean_states_per_eV_per_atom_in_ranges_from_the_fermi_level": {"−1.5 to 0 eV": 1.86, "−0.3 to 0 eV": 0.28, "0 to 0.3 eV": 0.17, "0 to 1.5 eV": 0.25}, "shares_at_the_fermi_level_percent": {"Pd 4d": 27, "Cu 3d": 27, "Ag 4d": 2, "the rest": 44}, "states_at_the_fermi_level_per_eV_per_atom_of_its_element": {"Pd 4d": 0.17, "Cu 3d": 0.12, "Ag 4d": 0.033}}, "ground_state": {"method": "r²SCAN", "program": "our DFT code", "energy_above_hull_meV_per_atom": 13, "magnetic_order": "none"}, "notes_on_the_results": {"notes": ["Within 1.5 eV of the Fermi level the density of states, per eV and atom and averaged over about 0.1 eV, is highest (4.22) at −1.45 eV. It stays above half of that from −2.08 to −1.07 eV, which reaches beyond those 1.5 eV. Within 1.5 eV of the Fermi level it is lowest (0.13) at +0.30 eV.", "The rest of the states lies in shells that aren't named, such as most elements' outer s, or in no orbital, as between the atoms. At the Fermi level it is so large that the named shells are a poor description. Most metals' empty p shells aren't projected on, so their neighbours' counts and shares take in part of that weight."]}, "run_times": {"this_property": ["Our DFT code, r²SCAN single point with density of states (8 atoms, 9×9×9 k-mesh, 17×17×17 k-mesh for the density of states): 22 s on 16 vCPUs (AMD EPYC)."]}}